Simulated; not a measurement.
{"formula": "Li3YBr6", "space_group": "C2/c", "property": "band gap", "method": {"name": "HSE06, without phonons or spin–orbit coupling, but for the values that name the coupling", "program": "dft"}, "notes": ["The change that spin–orbit coupling makes to the gap is from HSE06 made self-consistent with it.", "Coordinates of k are in the reciprocal axes of the conventional cell."], "structure": {"cell": {"a": 6.801, "b": 11.792, "c": 12.915, "beta": 99.99}, "sites": [["Li", "4e", 0, 0.5843, 0.25], ["Li", "8f", 0.2428, 0.4194, 0.5], ["Y", "4c", 0.25, 0.25, 0], ["Br", "8f", 0.1214, 0.4192, 0.1238], ["Br", "8f", 0.1285, 0.2558, 0.6233], ["Br", "8f", 0.1304, 0.0783, 0.1233]], "relaxed_in": "r²SCAN+rVV10", "starting_structure": "a calculated one from the Materials Project"}, "values": {"band_gap_eV": 5.29, "gap_type": "indirect", "valence_top_at": "Γ", "conduction_bottom_at": "zone-boundary point k = (0.5, 0.5, −0.5)", "least_direct_gap_eV": 5.39, "least_direct_gap_at": "zone-boundary point k = (0, 1, 0)", "band_gap_with_spin_orbit_eV": 5.13, "least_direct_gap_with_spin_orbit_eV": 5.33}, "ground_state": {"method": "r²SCAN+rVV10", "program": "dft", "energy_above_hull_meV_per_atom": 5, "band_gap_eV": 4.55, "magnetic_order": "none"}, "notes_on_the_results": {"on_the_method": {"known_error": "In our tests on ten ionic halides to which it gave 4 to 6 eV, HSE06 was 1.1 to 2.6 eV narrower than the measured band gap."}}, "run_times": {"this_property": ["HSE06 single point with band energies (20 atoms, 12 k-points, bands at 4 k-points): 25 s on 16 vCPUs (Intel Xeon).", "r²SCAN+SOC single point with band energies (20 atoms, 12 k-points, with a search for the band edges over many further k-points): 25 s on 16 vCPUs (Intel Xeon).", "HSE06+SOC single point with band energies (20 atoms, 12 k-points, bands at 1 k-point): 46 s on 32 vCPUs (Intel Xeon).", "r²SCAN single point (20 atoms, 24 k-points): 13 s on 4 vCPUs (Intel Xeon).", "r²SCAN single point (20 atoms, 105 k-points): 12 s on 16 vCPUs (Intel Xeon).", "r²SCAN single point with band energies, 2 runs (20 atoms, 24 k-points): 10 s (bands at 18 k-points) and 19 s (bands at 56 k-points) on 16 vCPUs (Intel Xeon).", "Together these used 50 vCPU-minutes."]}}